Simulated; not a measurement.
{"formula": "AgCuHgSnS4", "space_group": "I-4", "property": "band gap", "method": {"name": "HSE06, without phonons or spin–orbit coupling, but for the values that name the coupling", "program": "dft", "known_error": "In our tests on 80 compounds of Cu or Ag, HSE06 missed the measured gap by 0.35 eV on average, and was usually too narrow."}, "notes": ["The change that spin–orbit coupling makes to the gap is from HSE06 made self-consistent with it.", "The remaining notes are on the crystal's structure and ground state.", "r²SCAN puts Cu's and Ag's filled d levels too high, so such a compound's gap is typically 0.6 to 1.1 eV too narrow, and can close."], "values": {"band_gap_eV": 0.74, "gap_type": "direct", "valence_top_at": "Γ", "conduction_bottom_at": "Γ", "least_direct_gap_eV": 0.74, "band_gap_with_spin_orbit_eV": 0.72, "least_direct_gap_with_spin_orbit_eV": 0.72}, "structure": {"cell": {"a": 5.741, "c": 11.132}, "sites": [["Ag", "2a", 0, 0, 0], ["Cu", "2b", 0, 0, 0.5], ["Hg", "2c", 0, 0.5, 0.25], ["Sn", "2d", 0, 0.5, 0.75], ["S", "8g", 0.2198, 0.2427, 0.6176]], "relaxed_in": "r²SCAN", "starting_structure": "a calculated one from the Open Quantum Materials Database"}, "ground_state": {"method": "r²SCAN", "program": "dft", "energy_above_hull_meV_per_atom": 2, "band_gap_eV": 0.0, "band_gap_with_spin_orbit_eV": 0.0, "magnetic_order": "none"}, "notes_on_the_results": {"notes": ["The structure was relaxed as a metal's, since r²SCAN leaves it no gap."]}, "run_times": {"this_property": ["HSE06 single point with band energies, 2 runs (8 atoms, 75 k-points, bands at 3 k-points): 34 to 41 s each on 16 vCPUs (AMD EPYC).", "HSE06 single point (8 atoms, 75 k-points): 31 s on 16 vCPUs (Intel Xeon).", "HSE06+SOC single point (8 atoms, 75 k-points): 2.8 min on 16 vCPUs (AMD EPYC).", "HSE06+SOC single point with band energies (8 atoms, 75 k-points, bands at 3 k-points): 3.6 min on 16 vCPUs (AMD EPYC).", "Together these used 2.2 vCPU-hours."]}}